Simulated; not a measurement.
{"formula": "Cs2Al2Si3O10", "space_group": "Fdd2", "property": "effective masses", "method": {"name": "r²SCAN without spin–orbit coupling or phonons, as the bare bands' conductivity masses, averaged over each edge's carriers at 300 K", "program": "The DFT code and BoltzTraP2 26.3.1", "known_error": "We have no test on bands as narrow as its holes', whose masses depend strongly on the functional, and whose real carriers often hop as small polarons, while in our tests the electrons' masses of 12 semiconductors were 8% off HSE06's."}, "notes": ["A carrier's mass is the harmonic mean over directions.", "The distance to the next band is the least at one k-point, among the states within 0.1 eV of the edge.", "The remaining notes are on the crystal's structure and ground state.", "The gap in r²SCAN is typically 20 to 30% too narrow, by our tests."], "values": {"electron_mass_mₑ": 0.46, "electron_density_of_states_mass_mₑ": 0.46, "effective_density_of_conduction_states_at_300_K_per_cm3": 7.8e+18, "conduction_bottom_at": "Γ", "distance_to_the_next_conduction_band_eV": 1.53, "hole_mass_mₑ": 4.4, "hole_masses_by_direction_mₑ": {"along c": 1.9, "along b": 12, "along a": 14}, "hole_density_of_states_mass_mₑ": 4.9, "effective_density_of_valence_states_at_300_K_per_cm3": 2.7e+20, "valence_top_at": "Γ", "distance_to_the_next_valence_band_eV": 0.0}, "structure": {"cell": {"a": 17.916, "b": 19.001, "c": 6.565}, "sites": [["Cs", "16b", 0.0447, 0.1932, 0], ["Al", "16b", 0.0442, 0.0892, 0.494], ["Si", "8a", 0, 0, 0.8777], ["Si", "16b", 0.0965, 0.4608, 0.7532], ["O", "16b", 0.0455, 0.0564, 0.7432], ["O", "16b", 0.0471, 0.4132, 0.9041], ["O", "16b", 0.0595, 0.4579, 0.5229], ["O", "16b", 0.0702, 0.1781, 0.4876], ["O", "16b", 0.1027, 0.0414, 0.3305]], "relaxed_in": "r²SCAN", "starting_structure": "a calculated one from the Materials Project"}, "ground_state": {"method": "r²SCAN", "program": "dft", "energy_above_hull_meV_per_atom": 13, "magnetic_order": "none"}, "run_times": {"this_property": ["r²SCAN single point with band energies, 5 runs (34 atoms, 24 k-points): from 23 s (bands at 37 k-points) to 91 s (bands at 320 k-points) on 16 vCPUs (AMD EPYC), summing to 5.3 min.", "BoltzTraP2, band interpolation and Boltzmann transport (34 atoms, 9 bands, 261 irreducible k-points): 4 s on 4 vCPUs (AMD EPYC).", "Together these used 86 vCPU-minutes."]}}